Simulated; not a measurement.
{"material": "amorphous SiO₂/largely crystalline HfO₂ with an oxide layer of 75% Rb and 25% Ti", "family": "dipole layers between amorphous silica and largely crystalline hafnia", "design": {"dopant": "Ti", "codopant": "Rb", "share": 75}, "added_cations_1e14_per_cm2": {"Rb": 5.44, "Ti": 1.81}, "method": "Learned potentials made this structure. NEP89 quenched the two films, and PET-MAD relaxed them, and then, with every mass set to 25 u, melted the middle of the stack at 5000 K, held it at 3200 K for 4.5 ps, cooled it to 1400 K in 9 ps and then to 100 K, and relaxed it. r²SCAN at 500 eV (PAW, Γ point, dipole correction) then relaxed it for up to 12 steps, towards 0.12 eV/Å. Atoms tagged 0 stayed where the potentials put them, and those tagged 2 moved as one body. The undoped stacks' and crystalline oxides' values were calculated beforehand in the DFT code, with the same PAW files. A threshold shift is the vacuum step of a blank, which is the same stack with a layer of HfO₂, less this stack's.", "check_against_measurements": "This method missed its check: for six elements, differences between mean shifts were 0.32 V off, where 0.25 was allowed and predicting no change gives 0.44. That supports a large change's direction, and not its size. The other quantities are unchecked. No measured shift was compared for Rb. Measured with Ti alone, in other stacks: about +0.25 V for 1 nm of its oxide (Maeng et al., Applied Physics Letters 96, 082905, 2010).", "limits": "There is no silicon channel, gate metal or fixed charge, and the layer was put at the interface by hand. The potentials have no explicit long-range electrostatics. PET-MAD's energies favour large dipoles more than r²SCAN's do, so it probably exaggerates differences between layers. The slab's free faces can set its gap. The melt's height is fixed by an assumed volume for each oxide, which the added thickness mostly repeats.", "note": "This is one small glass. Its step scatters from glass to glass by 0.6 to 1.2 V, depending on the layer, so only the mean of many is a prediction. A state's shares are as the DFT code divides it among the atoms, and another division would give other shares.", "zero_of_the_shifts": "The blank only adds HfO₂ to HfO₂, which should shift nothing, yet its vacuum step lies 0.26 ± 0.05 V from that of the stack with no layer, for an unknown cause. So the zero of these shifts is unsure by about that much, and those from the blank were mostly more negative than the measured ones.", "threshold_shift_of_all_cells_V": {"mean": -1.564, "standard_error": 0.106, "cells": 126, "mean_from_the_stack_with_no_layer": -1.302}, "r2SCAN": {"vacuum_step_hafnia_less_silica_eV": -1.107, "slab_gap_eV": 2.798, "highest_filled_state_shares": {"O": 0.93, "Si": 0.06, "Hf": 0.0, "Rb": 0.01, "Ti": 0.0}, "lowest_empty_state_shares": {"O": 0.21, "Si": 0.0, "Hf": 0.06, "Rb": 0.01, "Ti": 0.73}, "threshold_shift_V": 0.081, "largest_force_left_eV_per_angstrom": 0.104, "dopants": {"Rb": {"effective_coordination_number": 5.14, "oxygen_bond_angstrom": 2.989, "share_of_its_oxygens_on_Si": 0.67, "share_of_its_oxygens_on_Hf": 0.33}, "Ti": {"effective_coordination_number": 4.99, "oxygen_bond_angstrom": 1.92, "share_of_its_oxygens_on_Si": 0.09, "share_of_its_oxygens_on_Hf": 0.91}}, "Si_O_Si_bridges": 47, "oxygens_on_one_Si": 3, "O_O_bonds": 0}, "structure_from_the_learned_potentials": {"cell_angstrom": [10.5, 10.5, 29.0], "elements": "O Si O Si O O O O O O Si O Si O O O O Si O Si O O O Si O O Si O O O O Si Si Si O O Si O Si O O O O O O O Si Si Si O Si O Si Si O Si O O O O Si O Si Si O O O O O O Si O O Hf O O O O O O O Hf O O Hf O O Hf Hf Hf Hf O O O O O Hf O O O O O Hf O Hf Hf Hf O Hf O Hf Hf O O O Hf O Hf Hf O O O O Hf O O O O O O Hf O O Hf O O Hf O O Hf Hf O O O O O O O Rb O Ti Ti O Rb Rb O Rb Rb Rb", "tags": "100011000101101101011011100110011111000111001110001001111000010000000100112112122211122211122211212112212121122112112112212212222112221121122211111111111111111", "positions_angstrom": [[1.102, 2.993, 10.225], [8.499, 0.38, 6.341], [6.005, 5.307, 7.933], [9.253, 5.872, 6.876], [6.833, 2.222, 11.943], [6.911, 3.835, 9.935], [2.183, 1.842, 8.122], [8.112, 10.235, 7.784], [0.698, 2.908, 6.201], [6.163, 9.151, 9.447], [9.8, 2.844, 7.049], [9.18, 5.726, 10.361], [0.947, 1.753, 9.235], [5.594, 0.103, 7.315], [2.848, 4.016, 11.905], [9.129, 1.122, 11.235], [1.512, 9.627, 7.79], [6.938, 8.621, 10.863], [10.091, 1.973, 8.385], [9.463, 7.199, 9.686], [4.376, 4.181, 9.698], [7.318, 10.379, 5.329], [6.869, 1.111, 9.568], [4.061, 4.888, 11.163], [7.026, 10.11, 11.696], [7.854, 5.862, 6.044], [1.434, 7.113, 6.027], [10.212, 9.399, 12.206], [2.8, 8.228, 9.753], [1.994, 0.681, 5.761], [9.397, 4.352, 7.415], [0.123, 7.994, 12.893], [0.079, 0.437, 11.705], [1.392, 4.223, 11.174], [1.528, 5.526, 10.247], [6.304, 7.589, 11.827], [5.011, 2.874, 6.126], [5.503, 6.865, 5.826], [4.252, 7.87, 5.834], [8.422, 8.293, 10.257], [1.573, 7.485, 12.294], [0.91, 0.459, 10.219], [9.069, 6.907, 8.14], [4.816, 9.271, 5.118], [0.441, 7.682, 10.066], [3.58, 6.41, 11.217], [6.801, 3.82, 11.566], [2.5, 8.381, 8.182], [2.096, 2.129, 6.517], [8.59, 2.023, 6.319], [1.976, 7.072, 10.697], [5.71, 4.23, 5.545], [5.738, 3.947, 8.81], [9.353, 5.397, 11.907], [8.032, 4.547, 12.352], [7.54, 1.013, 11.064], [0.172, 4.475, 12.245], [1.685, 7.072, 7.646], [0.053, 6.23, 5.908], [9.991, 10.393, 6.035], [1.025, 9.971, 6.26], [5.417, 4.536, 12.047], [6.66, 10.376, 8.496], [6.28, 5.552, 6.332], [3.852, 8.416, 7.301], [5.303, 1.534, 5.244], [3.381, 3.003, 6.092], [5.571, 2.79, 7.671], [1.128, 8.597, 5.432], [0.884, 1.18, 12.824], [5.718, 0.02, 5.692], [2.946, 6.941, 5.341], [1.408, 7.423, 19.998], [5.773, 3.362, 16.671], [6.431, 9.257, 22.062], [4.797, 5.124, 16.533], [1.386, 2.193, 19.341], [6.429, 4.01, 22.064], [6.682, 1.979, 18.219], [8.182, 3.684, 23.874], [8.181, 8.935, 23.875], [4.679, 5.124, 22.357], [4.602, 1.677, 16.585], [2.971, 10.225, 18.252], [10.032, 3.281, 19.613], [9.93, 9.258, 22.059], [1.188, 1.242, 23.822], [8.18, 10.373, 22.349], [1.354, 5.975, 18.481], [2.906, 3.385, 19.939], [8.246, 6.14, 18.396], [9.933, 1.283, 21.868], [4.682, 1.242, 23.821], [2.927, 4.011, 22.064], [6.961, 3.274, 15.255], [6.659, 4.537, 18.209], [4.681, 10.372, 22.35], [4.785, 4.77, 20.193], [1.178, 3.682, 23.882], [7.786, 10.232, 20.34], [6.504, 9.979, 18.188], [6.43, 6.534, 21.872], [2.93, 7.788, 23.454], [0.638, 9.374, 16.908], [2.93, 2.535, 23.449], [4.706, 5.968, 18.42], [9.93, 2.537, 23.45], [3.067, 7.196, 18.133], [0.783, 0.266, 18.374], [1.176, 8.935, 23.876], [1.18, 5.122, 22.357], [10.084, 8.316, 20.076], [9.493, 6.782, 12.748], [2.933, 1.288, 21.862], [9.542, 9.822, 18.812], [3.046, 8.673, 19.68], [4.676, 3.682, 23.878], [6.42, 8.623, 19.752], [4.841, 0.708, 18.34], [9.933, 4.007, 22.063], [8.173, 1.245, 23.819], [10.098, 7.173, 18.393], [1.186, 6.494, 23.826], [1.179, 10.374, 22.349], [6.429, 7.113, 18.207], [2.935, 6.538, 21.87], [2.929, 9.262, 22.067], [9.93, 6.534, 21.872], [8.182, 6.494, 23.827], [1.173, 9.91, 20.192], [6.559, 3.391, 19.868], [6.428, 1.284, 21.863], [4.681, 8.932, 23.875], [6.431, 7.786, 23.454], [8.726, 6.805, 16.409], [8.177, 4.807, 20.2], [9.93, 7.79, 23.451], [4.703, 7.565, 19.96], [4.716, 10.046, 20.19], [6.428, 2.537, 23.447], [8.182, 5.124, 22.354], [4.68, 6.491, 23.831], [9.944, 4.611, 18.186], [2.907, 4.582, 18.38], [1.13, 4.653, 20.249], [0.249, 8.138, 14.502], [1.047, 6.304, 16.467], [8.19, 7.581, 19.945], [3.838, 0.278, 10.507], [4.581, 2.314, 19.548], [8.13, 0.75, 18.868], [10.378, 7.671, 16.317], [9.732, 1.68, 18.126], [2.901, 5.914, 14.436], [2.13, 10.439, 14.839], [8.276, 2.275, 20.065], [6.726, 0.667, 14.424], [9.657, 3.808, 15.435], [6.752, 6.368, 14.253]]}, "structure_after_r2SCAN": {"cell_angstrom": [10.5, 10.5, 29.0], "elements": "O Si O Si O O O O O O Si O Si O O O O Si O Si O O O Si O O Si O O O O Si Si Si O O Si O Si O O O O O O O Si Si Si O Si O Si Si O Si O O O O Si O Si Si O O O O O O Si O O Hf O O O O O O O Hf O O Hf O O Hf Hf Hf Hf O O O O O Hf O O O O O Hf O Hf Hf Hf O Hf O Hf Hf O O O Hf O Hf Hf O O O O Hf O O O O O O Hf O O Hf O O Hf O O Hf Hf O O O O O O O Rb O Ti Ti O Rb Rb O Rb Rb Rb", "tags": "100011000101101101011011100110011111000111001110001001111000010000000100112112122211122211122211212112212121122112112112212212222112221121122211111111111111111", "positions_angstrom": [[1.098, 3.011, 10.208], [8.499, 0.38, 6.341], [6.005, 5.307, 7.933], [9.253, 5.872, 6.876], [6.859, 2.234, 11.945], [6.911, 3.842, 9.932], [2.183, 1.842, 8.122], [8.112, 10.235, 7.784], [0.698, 2.908, 6.201], [6.167, 9.154, 9.444], [9.8, 2.844, 7.049], [9.22, 5.703, 10.326], [0.953, 1.769, 9.224], [5.594, 0.103, 7.315], [2.867, 4.004, 11.884], [9.135, 1.175, 11.18], [1.512, 9.627, 7.79], [6.935, 8.632, 10.858], [10.091, 1.973, 8.385], [9.468, 7.19, 9.678], [4.371, 4.16, 9.686], [7.318, 10.379, 5.329], [6.852, 1.119, 9.56], [4.082, 4.873, 11.146], [7.075, 10.119, 11.679], [7.854, 5.862, 6.044], [1.434, 7.113, 6.027], [10.169, 9.418, 12.049], [2.817, 8.238, 9.745], [1.994, 0.681, 5.761], [9.397, 4.352, 7.415], [0.154, 8.059, 12.766], [0.066, 0.463, 11.654], [1.416, 4.231, 11.154], [1.554, 5.531, 10.224], [6.256, 7.634, 11.826], [5.011, 2.874, 6.126], [5.503, 6.865, 5.826], [4.252, 7.87, 5.834], [8.405, 8.248, 10.263], [1.627, 7.559, 12.232], [0.936, 0.48, 10.205], [9.069, 6.907, 8.14], [4.816, 9.271, 5.118], [0.45, 7.669, 10.043], [3.602, 6.396, 11.186], [6.824, 3.828, 11.565], [2.5, 8.381, 8.182], [2.096, 2.129, 6.517], [8.59, 2.023, 6.319], [2.01, 7.074, 10.669], [5.71, 4.23, 5.545], [5.738, 3.947, 8.81], [9.388, 5.404, 11.875], [8.056, 4.58, 12.319], [7.542, 1.032, 11.044], [0.203, 4.486, 12.228], [1.685, 7.072, 7.646], [0.053, 6.23, 5.908], [9.991, 10.393, 6.035], [1.025, 9.971, 6.26], [5.432, 4.534, 12.038], [6.66, 10.376, 8.496], [6.28, 5.552, 6.332], [3.852, 8.416, 7.301], [5.303, 1.534, 5.244], [3.381, 3.003, 6.092], [5.571, 2.79, 7.671], [1.128, 8.597, 5.432], [0.827, 1.179, 12.821], [5.718, 0.02, 5.692], [2.946, 6.941, 5.341], [1.7, 7.622, 19.707], [6.072, 3.52, 16.386], [6.721, 9.45, 21.755], [5.104, 5.304, 16.24], [1.676, 2.393, 19.025], [6.718, 4.204, 21.756], [6.957, 2.168, 17.943], [8.471, 3.878, 23.567], [8.471, 9.129, 23.568], [4.969, 5.318, 22.05], [4.902, 1.839, 16.278], [3.257, 10.42, 17.946], [10.313, 3.475, 19.308], [10.22, 9.452, 21.751], [1.477, 1.435, 23.515], [8.469, 10.567, 22.042], [1.65, 6.167, 18.197], [3.189, 3.574, 19.641], [8.508, 6.319, 18.128], [10.223, 1.477, 21.56], [4.971, 1.435, 23.514], [3.217, 4.205, 21.757], [7.321, 3.41, 15.04], [6.93, 4.724, 17.937], [4.971, 10.566, 22.042], [5.065, 4.948, 19.898], [1.468, 3.876, 23.575], [8.06, 10.42, 20.033], [6.8, 10.164, 17.858], [6.72, 6.728, 21.565], [3.219, 7.982, 23.146], [0.933, 9.527, 16.674], [3.219, 2.729, 23.142], [4.993, 6.146, 18.121], [10.22, 2.731, 23.143], [3.355, 7.383, 17.83], [1.078, 0.464, 18.09], [1.466, 9.129, 23.569], [1.47, 5.316, 22.049], [10.367, 8.511, 19.786], [9.563, 6.806, 12.69], [3.222, 1.482, 21.554], [9.835, 10.029, 18.542], [3.333, 8.861, 19.372], [4.966, 3.876, 23.57], [6.699, 8.811, 19.438], [5.126, 0.888, 18.031], [10.223, 4.201, 21.756], [8.463, 1.439, 23.512], [10.376, 7.33, 18.148], [1.476, 6.688, 23.518], [1.469, 10.568, 22.041], [6.699, 7.307, 17.914], [3.224, 6.732, 21.562], [3.218, 9.456, 21.76], [10.22, 6.727, 21.565], [8.472, 6.687, 23.52], [1.473, 10.103, 19.897], [6.837, 3.573, 19.586], [6.718, 1.478, 21.556], [4.971, 9.125, 23.568], [6.721, 7.979, 23.147], [8.954, 6.978, 16.19], [8.471, 4.982, 19.909], [10.22, 7.984, 23.144], [4.981, 7.749, 19.665], [5.011, 10.233, 19.878], [6.718, 2.73, 23.14], [8.472, 5.317, 22.047], [4.97, 6.685, 23.524], [10.218, 4.788, 17.889], [3.189, 4.766, 18.075], [1.414, 4.842, 19.945], [0.306, 8.353, 14.336], [1.3, 6.483, 16.194], [8.466, 7.782, 19.654], [3.845, 0.271, 10.585], [4.851, 2.506, 19.225], [8.42, 0.952, 18.58], [10.61, 7.842, 16.125], [10.011, 1.872, 17.809], [3.204, 6.068, 14.256], [2.462, 10.503, 14.599], [8.567, 2.464, 19.767], [7.569, 0.689, 14.501], [10.015, 3.991, 15.196], [6.94, 6.544, 14.214]]}, "run_times": ["melt and quench of 2 cells with the learned potential PET-MAD, 64 runs (159 atoms): 2,963 to 5,869 s each on 4 vCPUs (AMD EPYC, Intel Xeon).", "r²SCAN relaxation, 126 runs (159 atoms): 98 to 1,283 s each on 16 vCPUs (AMD EPYC, Intel Xeon).", "HSE06 single point, 4 runs (159 atoms): 597 to 708 s each on 16 vCPUs (AMD EPYC)."]}